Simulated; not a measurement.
{"formula": "Ba3Hf2O7", "space_group": "I4/mmm", "property": "point defect", "of": {"defect": "Nb on Hf's site"}, "method": {"name": "DD-RSH-CAM supercell at one k-point, with the atoms held where r²SCAN left them after a search in PBEsol, and corrected for its size", "program": "VASP 6.6.1, with our DFT code for the band gap and the permittivities, and pydefect 0.10.1 for the correction", "known_error": "Seventeen donors' levels were 0.19 eV from measured ones on average, but the six deeper than 0.1 eV were 0.4 off and the worst 1.7."}, "notes": ["Charges from +1 to −3 were calculated, in a supercell of 108 atoms whose images lie 12.5 Å apart. There, at one mean-value k-point, away from Γ, VASP relaxed 20 defect structures with PBEsol, and then, with r²SCAN, the best at each charge that the defect held. A relaxation stops, often at its first step in the second functional, once it is predicted to gain under 4 meV more in the first or 8 meV in the second, and that gain is counted. One that runs out of steps may have up to 50 meV left. The size correction (after Kumagai and Oba) uses a static permittivity of 22 to 34 by axis.", "VASP then ran DD-RSH-CAM on six of the defect's structures and on the perfect cell, with the atoms held. Those are the states that were stable in r²SCAN or might become so, with any other spin that lay lowest in PBEsol but that neither of the two could hold, and the hybrid hasn't tested any other charge. The valence-band top is the perfect cell's highest level, moved by r²SCAN's step from its k-point to the true top, and the gap of 6.4 eV is DD-RSH-CAM's by our DFT code. These values leave out spin–orbit coupling, which narrows the ground state's gap by 0.04 eV. DD-RSH-CAM's share of exact exchange falls from 100% at short range to 24% at long range, which is the inverse of the crystal's electronic permittivity, and is half way between at 0.3 Å. Where a band edge is made of d levels whose shell isn't full, DD-RSH-CAM's gap can be far too wide: by 1 to 3 eV in the monoxides from MnO to NiO (Liu et al., 2020, J. Phys.: Condens. Matter 32, 015502). In our tests it is 0.7 eV too wide in TiO₂, whose shell is empty, and in LiCoO₂, whose cobalt has no moment, it is 6.5 eV where HSE06 gives 4.2.", "Where Nb has a partly filled d or f shell, its levels are less sure, since its structures and spins come from semilocal functionals, and a hybrid too can misplace such a shell.", "Each charge's spin was chosen at a k-point that splits degenerate levels, and in PBEsol unless another came close there, so a higher one may be the true one. Only the nearest neighbours are listed, so longer bonds may be left out.", "The remaining notes are on the crystal's structure and ground state.", "The gap in r²SCAN is typically 20 to 30% too narrow, by our tests."], "caution": "Some of these results are doubtful; see the notes after them.", "structure": {"cell": {"a": 4.174, "c": 21.815}, "sites": [["Ba", "2a", 0, 0, 0], ["Ba", "4e", 0, 0, 0.1861], ["Hf", "4e", 0, 0, 0.4032], ["O", "2b", 0, 0, 0.5], ["O", "4e", 0, 0, 0.3078], ["O", "8g", 0, 0.5, 0.0958]], "relaxed_in": "r²SCAN", "starting_structure": "a calculated one from the Materials Project"}, "values": {"host_band_gap_eV": 6.41, "stable_charges": [1, 0, -1, -2], "transition_levels": [{"charges": "+1/0", "above_valence_band_eV": 4.33, "below_conduction_band_eV": 2.07}, {"charges": "0/-1", "above_valence_band_eV": 5.23, "below_conduction_band_eV": 1.18}, {"charges": "-1/-2", "above_valence_band_eV": 5.79, "below_conduction_band_eV": 0.62}]}, "ground_state": {"method": "r²SCAN", "program": "our DFT code", "energy_above_hull_meV_per_atom": 0, "magnetic_order": "none"}, "notes_on_the_results": {"notes": ["As the Fermi level rises through the gap, the defect's charge goes from +1 to 0, then −1, then −2. (+1/0) lies 4.33 eV above the valence-band top and 2.07 eV below the conduction-band bottom. (0/−1) lies 5.23 eV above the valence-band top and 1.18 eV below the conduction-band bottom. (−1/−2) lies 5.79 eV above the valence-band top and 0.62 eV below the conduction-band bottom.", "Counting from the valence-band top, the study from r²SCAN's energies, in HSE06's gap of 5.2 eV, has (+1/0) at 3.87 eV; (0/−1) at 4.49 eV; (−1/−2) at 4.83 eV. That puts (+1/0) 1.32 eV, (0/−1) 0.69 eV and (−1/−2) 0.36 eV below HSE06's conduction-band bottom.", "At a charge of +1, it has 6 O at 2.00 to 2.04 Å, where Hf had 6 O at 2.08 to 2.11 Å. At a charge of 0, with one unpaired electron and 85% of the atoms' spin on one Nb, it has 6 O at 2.01 to 2.12 Å, where Hf had 6 O at 2.08 to 2.11 Å. At a charge of −1, with two unpaired electrons and 91% of the atoms' spin on one Nb, it has 6 O at 2.12 to 2.15 Å, where Hf had 6 O at 2.08 to 2.11 Å. At a charge of −2, with three unpaired electrons and 83% of the atoms' spin on one Nb, it has 6 O at 2.17 to 2.23 Å, where Hf had 6 O at 2.08 to 2.11 Å.", "In DD-RSH-CAM some of the charge is in a band at a charge of −3, so that state is left out.", "At a charge of −2, DD-RSH-CAM leaves a force of 0.7 eV/Å, net of any in the perfect cell, on an atom, so that state might gain up to some tenths of an eV by relaxing."]}, "run_times": {"this_property": ["Our DFT code, r²SCAN DFPT permittivity and Born charges with their ground state (12 atoms, 64 k-points, further k-points of its own for the field's response): 9 s on 16 vCPUs (AMD EPYC).", "Our DFT code, RPA@r²SCAN dielectric matrix at one q-point with its ground state (12 atoms, 9 k-points, 793 empty bands, 150 eV screening cutoff): 16 s on 16 vCPUs (AMD EPYC).", "Our DFT code, DD-RSH-CAM single point (12 atoms, 25 k-points): 14 s on 16 vCPUs (AMD EPYC).", "Our DFT code, DD-RSH-CAM's screened stand-in single point with band energies (12 atoms, 25 k-points, bands at 5 k-points): 32 s on 16 vCPUs (AMD EPYC).", "Our DFT code, r²SCAN single point (12 atoms, 64 k-points): 14 s on 4 vCPUs (AMD EPYC 7R43).", "Our DFT code, HSE06 single point with band energies (12 atoms, 25 k-points, bands at 5 k-points): 24 s on 16 vCPUs (AMD EPYC).", "Our DFT code, r²SCAN single point with band energies (12 atoms, 147 k-points, bands at 4 k-points): 14 s on 4 vCPUs (Intel Xeon Platinum 8488C).", "Our DFT code, r²SCAN DFPT Γ-point phonons, permittivity and Born charges with their ground state (12 atoms, 64 k-points, further k-points of its own for the field's response): 27 s on 16 vCPUs (Intel Xeon).", "pydefect, finite-size charge corrections, 28 runs: 2 to 3 s each on 4 vCPUs, summing to 63 s.", "Its runs, timed or not, include those on the perfect crystal, and the semilocal search for the defect's structures."]}}